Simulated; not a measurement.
{"formula": "MoMnIr2", "space_group": "P4/mmm", "property": "orbital make-up of the electronic states", "method": {"name": "r²SCAN, with Löwdin's projections of the states", "program": "our DFT code", "known_error": "In our tests on 61 crystals, our DFT code and VASP agreed within 0.05 eV on a centre and 1 point on a share nine times in ten, but another choice of orbitals often changes a share by 10 to 60% of itself, and typically moves a centre by 0.1 eV, or by 0.3 for an early metal's d and 0.7 for a metal's p."}, "notes": ["Our DFT code projects the states on free atoms' orbitals, made orthogonal by Löwdin's method, and our own script averages over energy, so counts and shares are approximate.", "A shell's centre is the mean energy of the middle 80% of its filled states, over all its element's atoms, and its marks are the means around their 10% and 90% points. Its count includes its share of the bonds, so a formally empty shell has one too.", "Energies are from the Fermi level, and states are counted down to −12 eV, or −17 for Mo 4d. A shell may have gaps between its marks, so its centre is a mean and needn't be a level. Weight in a distant band can pull a mark far out, and the centre too.", "Densities of states are of both spins, and are converged to about 5%, except beside narrow peaks and in dips. Those at the Fermi level are averaged over about 0.1 eV, so beside a steep edge they take in its tail.", "The rest of the states lies in shells that aren't named, such as most elements' outer s, or in no orbital, as between the atoms. Most metals' empty p shells aren't projected on, so their neighbours' counts and shares take in part of that weight.", "These states are calculated without spin–orbit coupling, which would split Ir 5d.", "The remaining notes are on the crystal's structure and ground state.", "r²SCAN can give a metal moments that are too large, or that the real one lacks, and can choose the wrong order."], "structure": {"cell": {"a": 3.863, "c": 3.78}, "sites": [["Mo", "1a", 0, 0, 0], ["Mn", "1c", 0.5, 0.5, 0], ["Ir", "2e", 0, 0.5, 0.5]], "relaxed_in": "r²SCAN", "starting_structure": "a calculated one from the Alexandria database"}, "values": {"filled_shells": {"Mo 4d": {"electrons_per_atom": 5.2, "centre_eV": -3.32, "lower_mark_eV": -6.1, "upper_mark_eV": -0.7}, "Mn 3d": {"electrons_per_atom": 5.7, "centre_eV": -2.71, "lower_mark_eV": -5.2, "upper_mark_eV": -0.8}, "Ir 5d": {"electrons_per_atom": 7.9, "centre_eV": -3.65, "lower_mark_eV": -5.9, "upper_mark_eV": -1.1}}, "states_at_the_fermi_level_per_eV_per_atom": 0.61, "mean_states_per_eV_per_atom_in_ranges_from_the_fermi_level": {"−1.5 to 0 eV": 0.86, "−0.3 to 0 eV": 0.68, "0 to 0.3 eV": 0.68, "0 to 1.5 eV": 0.79}, "shares_at_the_fermi_level_percent": {"Ir 5d": 42, "Mo 4d": 26, "Mn 3d": 22, "the rest": 10}, "states_at_the_fermi_level_per_eV_per_atom_of_its_element": {"Mo 4d": 0.63, "Mn 3d": 0.55, "Ir 5d": 0.51}}, "ground_state": {"method": "r²SCAN", "program": "our DFT code", "energy_above_hull_meV_per_atom": 128, "magnetic_order": "ferrimagnetic"}, "notes_on_the_results": {"notes": ["Within 1.5 eV of the Fermi level the density of states, per eV and atom and averaged over about 0.1 eV, is highest (1.17) at the lower end of that range. Within 1.5 eV of the Fermi level it is lowest (0.61) at the Fermi level."]}, "run_times": {"this_property": ["Our DFT code, r²SCAN single point with density of states (4 atoms, 9×9×9 k-mesh, 17×17×17 k-mesh for the density of states, spin-polarised): 86 s on 4 vCPUs (Intel Xeon)."]}}